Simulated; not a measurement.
{"step": "C2H5* → CH3CH* + H*", "face": "Pt(111)", "about": "Part of a network of reactions for the thermal atomic layer deposition of Pt on itself. The slab was cut from the crystal at rev-vdW-DF2's lattice (a = 3.954 Å), and is 6.8 Å thick, with its lowest 50% of atoms held. In rev-vdW-DF2's tests of this slab with Cl, CO and an adatom, a finer k-mesh than the energies' moved an energy of adsorption by up to 0.02 eV (1.5%), a wider cell (where the site was the same) by 0.03 eV (1.7%), and more held layers by 0.04 eV (2.7%), where the percentages are of those energies' mean size.", "method": "Plane-wave PAW DFT in our DFT code. rev-vdW-DF2 made the structures and vibrations, from starts that learned potentials proposed, and r²SCAN+rVV10, optB88-vdW and RPBE are single points on those structures. optB88-vdW is close kin to rev-vdW-DF2, so their agreement shows little, and RPBE has no dispersion, so it binds large fragments too weakly. A star marks what is adsorbed. Each fragment is alone in its cell on a clean face, where a film that grows is crowded and rough. Energies are electronic, with no zero-point energy unless they say so. The slab is Pt76, with its lowest 38 atoms held, in a cell of 1.29 nm² by 25 Å, with a dipole correction. Its k-mesh is 2×2 shifted for structures and 3×3 shifted for energies, which are extrapolated from a Gaussian smearing of 0.2 eV. Each energy had a search for lower electronic states. rev-vdW-DF2's also tested for a magnet, and the other methods have spin only where it found one. Wavenumbers are with the slab held still, so by the reduced mass the stretch of a bond to one of its atoms is too low, by up to about half where that atom is much the lighter. Reactants and products are each at their lowest found, and apart, from runs that aren't among those timed here. Atoms count as bonded within 1.22 times the sum of their covalent radii plus 0.1 Å, and hollows of different stacking aren't told apart.", "search": "The learned potential PET-MAD began 18 scans and 40 guesses with the bonds half made, and refined the lowest, which it also tried at 24 other places. Another learned potential climbed from 32 copies of the lowest tops. DFT tried 1 of the lowest paths, and a lower one may exist. Moves between sites and conformers are taken to be faster than the step. One calculator jumped between all these structures, which is the likely cause of any warning on its trajectory's energy.", "known_errors": ["Against 15 barriers of small molecules on Ru, Rh, Ir and NiAl, derived from measurements (three are those of functionals that match molecular beams, one of them RPBE), the mean absolute error was 0.41 eV (46% of the mean size) in rev-vdW-DF2, 0.50 (55%) in r²SCAN+rVV10, 0.35 (39%) in optB88-vdW and 0.16 (18%) in RPBE. On average rev-vdW-DF2 put the 7 from the gas 0.56 eV (77%) too low, the 5 splittings on the surface 0.29 eV (31%) too low and the 3 recombinations 0.28 eV (22%) too high. In rev-vdW-DF2, 29 differences between them of over 0.2 eV (0.87 on average) were 58% off, and 86% had the right sign. So rev-vdW-DF2 missed our pass mark (0.2 eV and 25%, with differences under 50% off and 85% right in sign). RPBE met it. Trends between faces are barely tested. No measured case had a halogen, a precursor or a large ligand, or was on Mo or a silicide.", "A random 162 steps were searched again on PET-MAD alone, about three times as hard and from another seed. In rev-vdW-DF2 its top was over 0.1 eV lower (about 14% of a typical barrier) in 24, and that much higher in 11. Only 10 of the lower ones were converged saddles that lead to the products, and those were at most 0.5 eV lower.", "As a test of the program alone, VASP made r²SCAN+rVV10 single points on the same structures for 1099 steps of smaller fragments without spin. Its barriers differed from our DFT code's by a mean 0.004 eV (0.6% of their mean size), and by at most 0.03."], "outcome": "The top is a saddle that was converged on DFT's forces, with a negative curvature along its mode. DFT relaxations from its two sides gave the structures before and after it. Those could stop at 0.05 eV/Å, so either may be a shelf and no true minimum.", "top_above_the_reactants_eV": {"rev-vdW-DF2": 0.71, "r²SCAN+rVV10": 0.64, "optB88-vdW": 0.83, "RPBE": 0.87, "range": "0.23 eV, 30% of their mean size (0.19 eV without RPBE)"}, "reaction_energy_eV": {"rev-vdW-DF2": -0.01, "r²SCAN+rVV10": -0.13, "optB88-vdW": 0.13, "RPBE": 0.19, "range": "0.32 eV, 278% of their mean size (0.26 eV without RPBE)", "signs": "differ"}, "rates": {"about": "By transition-state theory, at kT/h over the highest in free energy of the top and the two sides, with no tunnelling, diffusion or count of equivalent paths. Where two fragments meet, a constant is per site, and is to be multiplied by both coverages. The adsorbate's atoms vibrate harmonically on a rigid slab, with imaginary modes and those under 50 cm⁻¹ raised to that, which understates the entropy of what is loosely bound.", "°C": [200, 300, 400], "forward": {"rev-vdW-DF2_zero_point_change_to_the_top_eV": -0.14, "rev-vdW-DF2_prefactor_over_the_top_at_300_°C_per_s": "2.0e+12", "log10_rate_constant_per_s": {"rev-vdW-DF2": [6.2, 7.3, 8.1], "r²SCAN+rVV10": [6.9, 7.9, 8.6], "optB88-vdW": [4.9, 6.2, 7.2], "RPBE": [4.4, 5.8, 6.8], "range": [2.5, 2.1, 1.8], "range_without_RPBE": [2.0, 1.7, 1.4]}}, "backward": {"rev-vdW-DF2_zero_point_change_to_the_top_eV": 0.04, "rev-vdW-DF2_prefactor_over_the_top_at_300_°C_per_s": "1.1e+13", "log10_rate_constant_per_s": {"rev-vdW-DF2": [5.1, 6.5, 7.5], "r²SCAN+rVV10": [4.5, 6.0, 7.1], "optB88-vdW": [5.1, 6.6, 7.5], "RPBE": [5.3, 6.7, 7.7], "range": [0.8, 0.7, 0.6], "range_without_RPBE": [0.6, 0.6, 0.4]}}}, "in_rev-vdW-DF2": {"apart": {"C2H5*": "C to 1 Pt", "CH3CH*": "C to 2 Pt", "H*": "H to 3 Pt"}, "along_the_path": {"before": {"eV_against_the_top_on_the_structures_mesh": -0.7, "parting_C1–H3_Å": 1.1, "bonded": "C to 1 Pt"}, "top": {"eV_against_the_top_on_the_structures_mesh": 0.0, "parting_C1–H3_Å": 1.51, "bonded": "C to 2 Pt; H to 1 Pt"}, "after": {"eV_against_the_top_on_the_structures_mesh": -0.62, "parting_C1–H3_Å": 2.97, "bonded": "C to 2 Pt; H to 2 Pt"}}, "at_the_top": {"bonds_to_the_slab_Å": {"C1–Pt(s)": [2.06, 2.23], "H3–Pt(s)": [1.62]}, "own_bonds_Å": {"C1–H2": 1.1, "C1–C4": 1.51, "C4–H5": 1.1, "C4–H6": 1.1, "C4–H7": 1.1}, "bader_charge_e": 0.09, "bader_charges_e": {"C1": -0.14, "H2": 0.06, "H3": 0.05, "C4": 0.03, "H5": 0.04, "H6": 0.03, "H7": 0.02}, "work_function_eV": {"clean": 5.95, "with_it": 5.34}, "d_band_centre_of_the_bonded_atoms_when_clean_eV": -2.18, "largest_move_of_a_slab_atom_Å": 0.18, "wavenumbers_cm-1": "709i 92 151 208 263 296 488 535 927 953 1011 1027 1222 1343 1394 1403 1988 2890 2947 2964 2986", "structure_Å": "C1 0.00 0.00 1.78; H2 -0.33 -0.95 2.23; H3 -1.41 0.53 1.78; C4 0.58 0.94 2.82; H5 1.50 0.49 3.23; H6 0.84 1.93 2.41; H7 -0.13 1.09 3.65; Pt(s) -1.37 0.71 0.17; Pt(s) 1.19 -0.42 0.15"}}, "run_times": ["a search for a fragment's poses with the learned potential PET-MAD (83 atoms): 139 s on 16 vCPUs (AMD EPYC).", "a search for a step's saddles with the learned potential PET-MAD (83 atoms): 513 s on 16 vCPUs (AMD EPYC).", "rev-vdW-DF2 search for a saddle and its ends in our DFT code, with the learned potential PET-MAD choosing the steps (83 atoms): 662 s on 16 vCPUs (AMD EPYC).", "rev-vdW-DF2 relaxation of a slab in our DFT code (76 atoms): 85 s on 16 vCPUs (Intel Xeon).", "rev-vdW-DF2 single point on a slab in our DFT code, with a search for lower electronic states, 3 runs (76 to 83 atoms): 26 to 482 s each on 16 vCPUs (AMD EPYC).", "r²SCAN+rVV10 single point on a slab in our DFT code, with a search for lower electronic states, 2 runs (76 to 83 atoms): 201 to 628 s each on 16 vCPUs (AMD EPYC, Intel Xeon).", "optB88-vdW single point on a slab in our DFT code, with a search for lower electronic states, 2 runs (76 to 83 atoms): 106 to 154 s each on 16 vCPUs (AMD EPYC, Intel Xeon).", "RPBE single point on a slab in our DFT code, with a search for lower electronic states, 2 runs (76 to 83 atoms): 88 to 136 s each on 16 vCPUs (AMD EPYC, Intel Xeon).", "searches for saddles and their ends with a learned potential, and not DFT (83 atoms): 11 s on one shared H100.", "rev-vdW-DF2 force constants of an adsorbate by finite differences in our DFT code, 2 runs (83 atoms): 791 to 887 s each on 16 vCPUs (AMD EPYC, Intel Xeon)."]}